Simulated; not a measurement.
{"formula": "Ca6In5", "space_group": "Immm", "property": "plasma frequency and Fermi velocity", "method": {"name": "r²SCAN", "program": "The DFT code and BoltzTraP2 26.3.1", "known_error": "In our tests on 28 metals, its plasma frequencies missed the measured ones by 13% in the median and were mostly too high, most of all in the magnets Fe and FeSn, at 1.7 and 2.6 times the measured."}, "notes": ["BoltzTraP2 interpolated the bands from 15568 irreducible k-points. The sums over the Fermi surface are at 300 K, without spin–orbit coupling. The plasma frequency is Drude's, unscreened. All electrons are taken to have one mean free path λ, which isn't calculated. Correlations that make electrons heavier are left out."], "values": {"plasma_frequency_eV": 3.18, "rms_fermi_velocity_1e5_m_per_s": 4.82, "resistivity_times_mean_free_path_1e-16_ohm_m2": 26.0, "lowest_plasma_frequency_eV": 2.87, "highest_plasma_frequency_eV": 3.33, "resistivity_times_mean_free_path_along_best_axis_1e-16_ohm_m2": 22.3, "resistivity_times_mean_free_path_along_worst_axis_1e-16_ohm_m2": 28.9}, "structure": {"cell": {"a": 5.349, "b": 7.775, "c": 16.131}, "sites": [["Ca", "4g", 0, 0.2535, 0], ["Ca", "8l", 0, 0.2469, 0.3379], ["In", "2b", 0, 0.5, 0.5], ["In", "4i", 0, 0, 0.1712], ["In", "4j", 0.5, 0, 0.3282]], "relaxed_in": "r²SCAN", "starting_structure": "a calculated one from the Alexandria database"}, "ground_state": {"method": "r²SCAN", "program": "dft", "energy_above_hull_meV_per_atom": 37, "magnetic_order": "none"}, "notes_on_the_results": {"notes": ["The plasma frequency is 3.33 eV along a, 3.32 along b and 2.87 along c, with a root mean square of 3.18. On their own k-mesh, these sums have 0.51 states per eV and atom at the Fermi level.", "The resistivity times λ is 22.3 × 10⁻¹⁶ Ω m² along a, 27.7 along b and 28.9 along c, with a harmonic mean of 26.0."]}, "run_times": {"this_property": ["r²SCAN single point with band energies, 20 runs (11 atoms, 135 k-points): from 10 s (bands at 48 k-points) to 2.7 min (bands at 2,595 k-points) on 16 vCPUs, summing to 19 min.", "BoltzTraP2, band interpolation and Boltzmann transport, 5 runs (11 atoms, 6 bands): from 3 s (48 irreducible k-points) to 23 s (2,002 irreducible k-points) on 4 vCPUs (AMD EPYC), summing to 38 s.", "BoltzTraP2, band interpolation and Boltzmann transport, 2 runs (11 atoms, 6 bands): 95 s (5,617 irreducible k-points) and 18 min (15,568 irreducible k-points) on 32 vCPUs (Intel Xeon).", "Together these used 16 vCPU-hours."]}}